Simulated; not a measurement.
{"formula": "CoFe3Sb2(PO4)6", "space_group": "R3", "property": "electric field gradients and quadrupole couplings", "method": {"name": "r²SCAN+U (U = 2.3 eV on Co and 2.5 eV on Fe)", "program": "dft", "known_error": "In our tests on 74 crystals, none a known magnet or with a U, 83 quadrupole couplings lay typically 10% from the measured ones, but small ones can be far off, and in four salts with nearly degenerate d orbitals Fe's Mössbauer splittings were mostly 1.6 to 3 times too large."}, "notes": ["The gradients are for atoms at rest. Vzz is the tensor's principal value of largest size. A coupling is the size of eQVzz/h, for the isotope's tabulated quadrupole moment Q (Stone, IAEA, INDC(NDS)-0833, 2021). A site's number counts its element's sites in the structure's order.", "Spin–orbit coupling is left out, which can move the gradients at and beside Sb. In our tests it moved some heavy elements' by next to nothing, and Bi's in Bi₂Se₃ by over half.", "The gradients are those of the magnetic state, whose order, uneven filling of the orbitals or slight distortion can give a site a gradient or an asymmetry that the structure's symmetry forbids. Where it makes a site's atoms differ, the largest is given. An NQR line leaves out the hyperfine field of that order, which would split it.", "The remaining notes are on the crystal's structure and ground state.", "In our tests on oxides, the gap in r²SCAN with a U missed measured ones by 0.5 eV on average, and was about as often too wide as too narrow.", "r²SCAN+U can choose the wrong magnetic order, or give one to a crystal that really has none."], "caution": "Some of these results are doubtful; see the notes after them.", "values": {"sites": {"Co": {"Vzz_1e21_V_per_m2": -15.6, "asymmetry": 0.0, "isotope": "59Co", "quadrupole_coupling_size_MHz": 158, "highest_NQR_line_MHz": 33.9}, "Fe1": {"Vzz_1e21_V_per_m2": -0.169, "asymmetry": 0.0}, "Fe2": {"Vzz_1e21_V_per_m2": 4.08, "asymmetry": 0.0}, "Fe3": {"Vzz_1e21_V_per_m2": -0.07, "asymmetry": 0.0}, "Sb1": {"Vzz_1e21_V_per_m2": -27.9, "asymmetry": 0.0, "Vzz_axis": "along c", "isotope": "121Sb", "quadrupole_coupling_size_MHz": 367, "highest_NQR_line_MHz": 110}, "Sb2": {"Vzz_1e21_V_per_m2": -31.5, "asymmetry": 0.0, "Vzz_axis": "along c", "isotope": "121Sb", "quadrupole_coupling_size_MHz": 413, "highest_NQR_line_MHz": 124}, "P1": {"Vzz_1e21_V_per_m2": 3.87, "asymmetry": 0.61}, "P2": {"Vzz_1e21_V_per_m2": 3.92, "asymmetry": 0.46}, "O1": {"Vzz_1e21_V_per_m2": 9.28, "asymmetry": 0.3, "isotope": "17O", "quadrupole_coupling_size_MHz": 5.74, "highest_NQR_line_MHz": 1.69}, "O2": {"Vzz_1e21_V_per_m2": 9.7, "asymmetry": 0.25, "isotope": "17O", "quadrupole_coupling_size_MHz": 6.01, "highest_NQR_line_MHz": 1.78}, "O3": {"Vzz_1e21_V_per_m2": 9.19, "asymmetry": 0.41, "isotope": "17O", "quadrupole_coupling_size_MHz": 5.69, "highest_NQR_line_MHz": 1.65}, "O4": {"Vzz_1e21_V_per_m2": 9.25, "asymmetry": 0.35, "isotope": "17O", "quadrupole_coupling_size_MHz": 5.72, "highest_NQR_line_MHz": 1.68}, "O5": {"Vzz_1e21_V_per_m2": 10.0, "asymmetry": 0.11, "isotope": "17O", "quadrupole_coupling_size_MHz": 6.21, "highest_NQR_line_MHz": 1.86}, "O6": {"Vzz_1e21_V_per_m2": 10.1, "asymmetry": 0.2, "isotope": "17O", "quadrupole_coupling_size_MHz": 6.26, "highest_NQR_line_MHz": 1.86}, "O7": {"Vzz_1e21_V_per_m2": 10.0, "asymmetry": 0.99, "isotope": "17O", "quadrupole_coupling_size_MHz": 6.21, "highest_NQR_line_MHz": 1.64}, "O8": {"Vzz_1e21_V_per_m2": 10.1, "asymmetry": 0.98, "isotope": "17O", "quadrupole_coupling_size_MHz": 6.24, "highest_NQR_line_MHz": 1.66}}}, "structure": {"cell": {"a": 8.559, "c": 22.324}, "sites": [["Co", "3a", 0, 0, 0.0129], ["Fe", "3a", 0, 0, 0.207], ["Fe", "3a", 0, 0, 0.5097], ["Fe", "3a", 0, 0, 0.7075], ["Sb", "3a", 0, 0, 0.3716], ["Sb", "3a", 0, 0, 0.8775], ["P", "9b", 0.0016, 0.2906, 0.1025], ["P", "9b", -0.0008, 0.7081, 0.6033], ["O", "9b", 0.0422, 0.2174, 0.0453], ["O", "9b", 0.0221, 0.8137, 0.5457], ["O", "9b", -0.0047, 0.816, 0.2652], ["O", "9b", 0.0377, 0.1989, 0.7649], ["O", "9b", 0.149, 0.6894, 0.3261], ["O", "9b", 0.1338, 0.4747, 0.8261], ["O", "9b", 0.1653, 0.4937, 0.1038], ["O", "9b", 0.1864, 0.7091, 0.6074]], "relaxed_in": "r²SCAN+U (U = 2.3 eV on Co and 2.5 eV on Fe)", "starting_structure": "a calculated one from the Materials Project"}, "ground_state": {"method": "r²SCAN+U", "program": "dft", "energy_above_hull_meV_per_atom": 73, "magnetic_order": "ferrimagnetic", "kind_of_order_is_decided_in_this_method": false}, "notes_on_the_results": {"notes": ["By Löwdin's projections, Sb1's p orbital along the axis of Vzz holds 0.65 electrons, and the two across it 0.44 each on average; Sb2's p orbital along the axis of Vzz holds 0.69 electrons, and the two across it 0.44 each on average. These counts move charge from anions to cations, so they compare only between sites with like neighbours, and to about 0.03 electron. In our tests such counts followed large changes of a gradient, but not always those of about 10%.", "Where the asymmetry is near 1, Vzz's sign and axis say little.", "The remaining notes are on the crystal's structure and ground state.", "The crystal's relaxation moved far from the starting structure.", "The electrons with a U may settle in several states, and this is the lowest that a search found in this cell."]}, "run_times": {"this_property": ["r²SCAN+U single point with electric field gradients (36 atoms, 98 k-points, spin-polarised): 64 s on 16 vCPUs (AMD EPYC).", "r²SCAN+U single point (36 atoms, 98 k-points, spin-polarised): 1.7 min on 16 vCPUs (AMD EPYC).", "Together these used 45 vCPU-minutes."]}}